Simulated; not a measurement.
{"formula": "LaPt3Ge2", "space_group": "C2/m", "property": "plasma frequency and Fermi velocity", "method": {"name": "r²SCAN", "program": "The DFT code and BoltzTraP2 26.3.1", "known_error": "In our tests on 28 metals, its plasma frequencies missed the measured ones by 13% in the median and were mostly too high, most of all in the magnets Fe and FeSn, at 1.7 and 2.6 times the measured."}, "notes": ["BoltzTraP2 interpolated the bands from 11080 irreducible k-points. The sums over the Fermi surface are at 300 K, without spin–orbit coupling. The plasma frequency is Drude's, unscreened. All electrons are taken to have one mean free path λ, which isn't calculated. Correlations that make electrons heavier are left out."], "values": {"plasma_frequency_eV": 2.58, "rms_fermi_velocity_1e5_m_per_s": 2.93, "resistivity_times_mean_free_path_1e-16_ohm_m2": 24.6, "lowest_plasma_frequency_eV": 2.09, "highest_plasma_frequency_eV": 3.05, "resistivity_times_mean_free_path_along_best_axis_1e-16_ohm_m2": 18.9, "resistivity_times_mean_free_path_along_worst_axis_1e-16_ohm_m2": 33.1}, "structure": {"cell": {"a": 16.674, "b": 4.122, "c": 10.172, "beta": 107.02}, "sites": [["La", "2a", 0, 0, 0], ["La", "4i", 0.1539, 0, 0.6942], ["Pt", "2d", 0, 0.5, 0.5], ["Pt", "4i", 0.0435, 0, 0.3335], ["Pt", "4i", 0.2229, 0, 0.3893], ["Pt", "4i", 0.3279, 0, 0.0467], ["Pt", "4i", 0.3753, 0, 0.8037], ["Ge", "4i", 0.2015, 0, 0.1305], ["Ge", "4i", 0.3617, 0, 0.5516], ["Ge", "4i", 0.467, 0, 0.2264]], "relaxed_in": "r²SCAN", "starting_structure": "a calculated one from the Alexandria database"}, "ground_state": {"method": "r²SCAN", "program": "dft", "energy_above_hull_meV_per_atom": 14, "magnetic_order": "none"}, "notes_on_the_results": {"notes": ["The plasma frequency is 3.05 eV along b, 2.51 normal to the bc plane and 2.09 along c, with a root mean square of 2.58. On their own k-mesh, these sums have 0.55 states per eV and atom at the Fermi level.", "The resistivity times λ is 18.9 × 10⁻¹⁶ Ω m² along b, 25.8 at 2° from the normal to the bc plane and 33.1 at 2° from c, with a harmonic mean of 24.6."]}, "run_times": {"this_property": ["r²SCAN single point with band energies, 29 runs (18 atoms, 144 k-points): from 39 s (bands at 69 k-points) to 1.7 min (bands at 792 k-points) on 16 vCPUs, summing to 37 min.", "BoltzTraP2, band interpolation and Boltzmann transport, 4 runs (18 atoms, 8 bands): from 2 s (69 irreducible k-points) to 9 s (1,527 irreducible k-points) on 4 vCPUs (Intel Xeon), summing to 16 s.", "BoltzTraP2, band interpolation and Boltzmann transport, 2 runs (18 atoms, 8 bands): 40 s (3,988 irreducible k-points) and 7.7 min (11,080 irreducible k-points) on 32 vCPUs.", "Together these used 14 vCPU-hours."]}}